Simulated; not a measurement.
{"formula": "In4AsP3", "space_group": "Amm2", "property": "second-order optical susceptibility", "method": {"name": "r²SCAN perturbation theory to third order, for the electrons at low frequency with the ions held, on the structure from r²SCAN+rVV10", "program": "The DFT code, with our own scripts for the figures over directions", "known_error": "In our tests on CdTe, ZnGeP₂, GaAs and ZnO, whose gaps in r²SCAN are under 1.5 eV, the largest entries were 1.2, 1.2, 1.35 and 3.2 times those measured with infrared light (ZnO's by Zu et al., arXiv:2304.14532), and a smaller entry was far rougher."}, "notes": ["The response has local fields but no excitons, and keeps r²SCAN's own gap, which is about 0.8 eV on its k-mesh, though a mesh can miss the band edges.", "d is half of χ⁽²⁾, in Voigt's notation with x, y and z along a, b and c. Symmetry, and Kleinman's at low frequency, gives the entries that aren't listed, and all change sign in the inverted crystal.", "A powder's d is Kurtz and Perry's root mean square over orientations, which ignores phase matching. The largest d is a size, without its sign.", "A direction in square brackets is a lattice vector's."], "caution": "The crystal's structure or ground state is in some doubt; see the notes after the results.", "values": {"powder_d_pm_per_V": 80.8, "largest_d_with_pump_and_harmonic_polarised_alike_pm_per_V": 111, "light_polarised_for_that_d": "along [021]", "d_pm_per_V": {"d32": 95.9, "d31": -95.2, "d33": 2.28}, "refractive_indices_for_light_polarised": {"along a": 3.206, "along b": 3.202, "along c": 3.199}, "miller_ratio_pm_per_V": 0.102}, "structure": {"cell": {"a": 4.195, "b": 8.392, "c": 11.87}, "sites": [["In", "2a", 0, 0, 0], ["In", "2a", 0, 0, 0.4955], ["In", "4e", 0.5, 0.2456, 0.2438], ["As", "2b", 0.5, 0, 0.8704], ["P", "2b", 0.5, 0, 0.371], ["P", "4d", 0, 0.2493, 0.6208]], "relaxed_in": "r²SCAN+rVV10", "starting_structure": "a calculated one from the Materials Project"}, "ground_state": {"method": "r²SCAN+rVV10", "program": "dft", "energy_above_hull_meV_per_atom": 4, "magnetic_order": "none"}, "notes_on_the_results": {"notes": ["Miller's ratio is the powder's d over the cube of the mean linear susceptibility. The run bounds its own numerical error at 0.16 pm/V in an entry of d.", "The remaining notes are on the crystal's structure and ground state.", "At its size, the gap in r²SCAN+rVV10 is typically 20 to 40% too narrow, by our tests, and can be under half the real one."]}, "run_times": {"this_property": ["r²SCAN DFPT Raman tensors and χ⁽²⁾ with their ground state (8 atoms, 96 k-points, 832-point k-mesh for the density and further k-points of its own for the field's response): 10 min on 16 vCPUs (AMD EPYC)."]}}